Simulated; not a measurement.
{"material": "amorphous SiO₂/largely crystalline HfO₂ with an oxide layer of 50% V and 50% Y", "family": "dipole layers between amorphous silica and largely crystalline hafnia", "design": {"dopant": "V", "codopant": "Y", "share": 50}, "added_cations_1e14_per_cm2": {"V": 3.63, "Y": 3.63}, "method": "Learned potentials made this structure. NEP89 quenched the two films, and PET-MAD relaxed them, and then, with every mass set to 25 u, melted the middle of the stack at 5000 K, held it at 3200 K for 4.5 ps, cooled it to 1400 K in 9 ps and then to 100 K, and relaxed it. r²SCAN at 500 eV (PAW, Γ point, dipole correction) then relaxed it for up to 12 steps, towards 0.12 eV/Å. Atoms tagged 0 stayed where the potentials put them, and those tagged 2 moved as one body. The undoped stacks' and crystalline oxides' values were calculated beforehand in the DFT code, with the same PAW files. A threshold shift is the vacuum step of a blank, which is the same stack with a layer of HfO₂, less this stack's.", "check_against_measurements": "This method missed its check: for six elements, differences between mean shifts were 0.32 V off, where 0.25 was allowed and predicting no change gives 0.44. That supports a large change's direction, and not its size. The other quantities are unchecked. No measured shift was compared for V. Measured with Y alone, in other stacks: −0.14 V for 0.1 nm of its oxide, and −0.22 V for 0.7 nm (Zheng et al., IEEE Transactions on Electron Devices, 2022).", "limits": "There is no silicon channel, gate metal or fixed charge, and the layer was put at the interface by hand. The potentials have no explicit long-range electrostatics. PET-MAD's energies favour large dipoles more than r²SCAN's do, so it probably exaggerates differences between layers. The slab's free faces can set its gap. The melt's height is fixed by an assumed volume for each oxide, which the added thickness mostly repeats.", "note": "This is one small glass. Its step scatters from glass to glass by 0.6 to 1.2 V, depending on the layer, so only the mean of many is a prediction. A state's shares are as the DFT code divides it among the atoms, and another division would give other shares.", "zero_of_the_shifts": "The blank only adds HfO₂ to HfO₂, which should shift nothing, yet its vacuum step lies 0.26 ± 0.05 V from that of the stack with no layer, for an unknown cause. So the zero of these shifts is unsure by about that much, and those from the blank were mostly more negative than the measured ones. This layer's mean shift is negative from the blank and positive from the stack with no layer, so the calculation doesn't show which way it moves a threshold.", "threshold_shift_of_all_cells_V": {"mean": -0.261, "standard_error": 0.068, "cells": 127, "mean_from_the_stack_with_no_layer": 0.007}, "r2SCAN": {"vacuum_step_hafnia_less_silica_eV": -2.735, "slab_gap_eV": 1.096, "highest_filled_state_shares": {"O": 0.95, "Si": 0.03, "Hf": 0.0, "Y": 0.02, "V": 0.0}, "lowest_empty_state_shares": {"O": 0.23, "Si": 0.0, "Hf": 0.02, "Y": 0.01, "V": 0.74}, "threshold_shift_V": 1.234, "largest_force_left_eV_per_angstrom": 0.093, "dopants": {"V": {"effective_coordination_number": 3.94, "oxygen_bond_angstrom": 1.72, "share_of_its_oxygens_on_Si": 0.18, "share_of_its_oxygens_on_Hf": 0.65}, "Y": {"effective_coordination_number": 5.96, "oxygen_bond_angstrom": 2.286, "share_of_its_oxygens_on_Si": 0.21, "share_of_its_oxygens_on_Hf": 0.71}}, "Si_O_Si_bridges": 42, "oxygens_on_one_Si": 12, "O_O_bonds": 0}, "structure_from_the_learned_potentials": {"cell_angstrom": [10.5, 10.5, 30.0], "elements": "O Si O O O O Si O O O Si O O O Si O O Si O Si O Si O O O Si O Si Si O Si Si O O O O Si O O O O O Si O O O O O Si Si Si Si O O O O O O O O Si O O Si Si Si O O Si O Si O O Hf O Hf Hf Hf Hf O Hf O Hf Hf O O Hf O Hf O Hf O Hf O O Hf O O O Hf O Hf O O O O O O O O O O Hf O O O O O O O O O O O Hf Hf Hf O Hf O O Hf O O O O Hf O Hf O Hf O O O Y O O O O O Y O O O V O O Y O O O Y V V V O O O", "tags": "010100001001101001000101011101000010001111011110110101011011111010010011112211221221121212112222111112212221122121222111122212211112121112222121111111111111111111111111", "positions_angstrom": [[2.121, 7.28, 5.358], [6.431, 8.728, 10.087], [10.264, 1.556, 8.093], [9.48, 1.48, 16.175], [2.691, 8.242, 7.848], [8.355, 8.876, 6.913], [4.831, 10.38, 6.242], [0.05, 10.174, 6.132], [1.642, 7.61, 15.739], [6.27, 8.581, 8.48], [0.687, 0.964, 6.869], [1.786, 0.494, 12.04], [1.406, 2.243, 9.916], [10.127, 7.461, 5.729], [0.488, 10.334, 12.748], [0.096, 8.623, 8.145], [5.405, 4.219, 6.508], [5.466, 5.998, 10.242], [1.073, 3.748, 7.698], [0.381, 2.865, 8.852], [3.674, 9.359, 5.663], [9.434, 3.131, 11.244], [3.021, 3.514, 5.835], [7.739, 9.697, 10.307], [0.8, 4.905, 5.374], [1.883, 9.047, 15.003], [0.877, 9.121, 13.747], [6.061, 6.17, 14.711], [0.868, 6.426, 5.942], [1.956, 8.052, 18.338], [1.425, 3.586, 6.123], [3.498, 0.993, 8.464], [4.831, 1.484, 5.768], [4.603, 10.494, 7.834], [5.228, 9.241, 10.966], [6.742, 6.724, 6.751], [9.913, 8.779, 6.683], [4.023, 2.496, 8.066], [3.462, 0.841, 10.066], [1.537, 7.349, 10.014], [6.73, 1.168, 15.093], [5.89, 4.709, 11.116], [6.857, 8.356, 6.995], [3.987, 6.451, 10.621], [2.756, 7.713, 12.42], [9.764, 3.629, 9.722], [6.612, 7.124, 10.519], [1.055, 6.288, 7.56], [2.502, 6.741, 11.192], [6.999, 8.027, 15.984], [1.317, 7.613, 8.45], [8.519, 0.037, 11.432], [0.813, 2.128, 5.72], [8.241, 8.934, 15.486], [2.126, 0.716, 7.612], [4.508, 2.488, 14.958], [2.884, 2.87, 11.875], [6.137, 9.443, 5.999], [4.832, 0.642, 12.984], [9.982, 9.827, 11.585], [2.391, 1.595, 11.014], [0.271, 3.237, 12.157], [1.794, 5.315, 11.536], [5.452, 5.758, 7.121], [6.887, 4.418, 12.323], [3.242, 7.932, 6.33], [4.287, 6.706, 6.514], [7.103, 6.37, 15.993], [4.372, 2.923, 6.523], [5.309, 5.519, 8.728], [1.73, 3.946, 12.372], [6.388, 2.995, 12.943], [9.752, 2.888, 18.804], [3.232, 4.137, 15.445], [2.518, 3.422, 22.621], [4.268, 4.836, 23.107], [4.263, 4.294, 19.079], [7.909, 4.237, 19.205], [4.268, 10.083, 23.12], [6.022, 5.948, 22.826], [0.94, 4.12, 19.448], [9.517, 3.418, 22.625], [0.768, 4.834, 23.107], [9.442, 6.881, 20.417], [7.808, 2.614, 20.439], [2.518, 0.696, 22.824], [6.028, 6.535, 20.698], [4.267, 8.709, 24.592], [9.533, 1.545, 20.729], [7.764, 3.461, 24.579], [2.405, 1.254, 20.534], [7.651, 3.158, 17.422], [9.519, 2.167, 24.209], [2.517, 8.67, 22.637], [4.264, 3.464, 24.578], [0.769, 10.082, 23.12], [5.831, 10.267, 19.433], [4.351, 5.214, 21.016], [7.854, 0.064, 20.975], [7.746, 9.5, 19.034], [4.569, 7.682, 20.053], [7.77, 4.834, 23.11], [0.768, 6.268, 24.638], [7.551, 7.824, 20.292], [4.268, 1.025, 24.637], [6.015, 3.424, 22.623], [6.016, 8.671, 22.637], [0.735, 5.304, 20.998], [7.852, 5.342, 21.013], [0.769, 1.024, 24.638], [0.771, 3.462, 24.577], [6.172, 5.339, 19.054], [2.518, 7.415, 24.216], [3.854, 0.554, 17.255], [7.774, 6.268, 24.64], [9.518, 0.691, 22.829], [6.02, 0.696, 22.826], [5.496, 2.637, 19.228], [1.322, 10.153, 16.142], [7.718, 10.427, 12.861], [0.601, 0.069, 20.999], [9.519, 5.946, 22.822], [9.516, 8.667, 22.635], [4.268, 6.269, 24.636], [6.09, 1.331, 20.642], [7.767, 10.081, 23.122], [6.018, 2.172, 24.207], [8.79, 1.634, 11.147], [0.7, 9.422, 19.247], [9.566, 5.423, 19.012], [9.441, 0.386, 18.978], [2.519, 2.172, 24.206], [4.243, 1.135, 21.265], [2.517, 5.948, 22.822], [1.412, 0.923, 18.479], [2.492, 5.521, 18.981], [8.507, 0.212, 14.65], [7.768, 1.023, 24.642], [9.52, 7.414, 24.216], [0.768, 8.709, 24.592], [6.02, 7.417, 24.218], [4.436, 3.88, 17.161], [7.763, 8.708, 24.593], [4.669, 5.414, 14.821], [4.284, 9.032, 18.377], [1.93, 5.18, 16.594], [0.741, 2.575, 20.802], [5.906, 7.869, 14.64], [6.865, 5.595, 13.437], [2.753, 9.863, 19.851], [4.462, 8.874, 12.916], [2.742, 3.0, 19.445], [2.039, 4.193, 13.915], [6.534, 8.592, 17.442], [2.188, 0.947, 16.946], [7.447, 0.662, 17.65], [2.09, 2.431, 16.242], [2.568, 6.979, 20.696], [8.394, 4.192, 11.858], [10.14, 0.811, 13.724], [9.473, 8.327, 18.836], [5.621, 2.02, 17.018], [2.355, 6.779, 17.113], [8.796, 1.777, 17.629], [5.594, 1.768, 13.856], [0.634, 7.93, 20.652], [3.388, 9.415, 14.741], [3.968, 7.074, 17.059]]}, "structure_after_r2SCAN": {"cell_angstrom": [10.5, 10.5, 30.0], "elements": "O Si O O O O Si O O O Si O O O Si O O Si O Si O Si O O O Si O Si Si O Si Si O O O O Si O O O O O Si O O O O O Si Si Si Si O O O O O O O O Si O O Si Si Si O O Si O Si O O Hf O Hf Hf Hf Hf O Hf O Hf Hf O O Hf O Hf O Hf O Hf O O Hf O O O Hf O Hf O O O O O O O O O O Hf O O O O O O O O O O O Hf Hf Hf O Hf O O Hf O O O O Hf O Hf O Hf O O O Y O O O O O Y O O O V O O Y O O O Y V V V O O O", "tags": "010100001001101001000101011101000010001111011110110101011011111010010011112211221221121212112222111112212221122121222111122212211112121112222121111111111111111111111111", "positions_angstrom": [[2.121, 7.28, 5.358], [6.38, 8.743, 10.089], [10.264, 1.556, 8.093], [9.223, 1.478, 16.365], [2.691, 8.242, 7.848], [8.355, 8.876, 6.913], [4.831, 10.38, 6.242], [0.05, 10.174, 6.132], [1.541, 7.706, 15.801], [6.27, 8.581, 8.48], [0.687, 0.964, 6.869], [1.718, 0.545, 12.076], [1.374, 2.269, 9.947], [10.127, 7.461, 5.729], [0.417, 10.409, 12.809], [0.096, 8.623, 8.145], [5.405, 4.219, 6.508], [5.412, 6.017, 10.239], [1.073, 3.748, 7.698], [0.381, 2.865, 8.852], [3.674, 9.359, 5.663], [9.364, 3.176, 11.244], [3.021, 3.514, 5.835], [7.672, 9.724, 10.364], [0.8, 4.905, 5.374], [1.83, 9.134, 15.054], [0.854, 9.188, 13.778], [5.959, 6.211, 14.788], [0.868, 6.426, 5.942], [1.618, 8.048, 18.447], [1.425, 3.586, 6.123], [3.498, 0.993, 8.464], [4.831, 1.484, 5.768], [4.603, 10.494, 7.834], [5.167, 9.258, 10.966], [6.742, 6.724, 6.751], [9.913, 8.779, 6.683], [4.023, 2.496, 8.066], [3.43, 0.866, 10.079], [1.5, 7.365, 10.025], [6.602, 1.246, 15.184], [5.808, 4.754, 11.174], [6.857, 8.356, 6.995], [3.924, 6.456, 10.59], [2.734, 7.723, 12.437], [9.735, 3.622, 9.72], [6.547, 7.146, 10.542], [1.055, 6.288, 7.56], [2.459, 6.759, 11.199], [6.823, 8.081, 16.082], [1.317, 7.613, 8.45], [8.429, 0.09, 11.481], [0.813, 2.128, 5.72], [8.047, 9.03, 15.607], [2.126, 0.716, 7.612], [4.341, 2.523, 15.072], [2.819, 2.893, 11.914], [6.137, 9.443, 5.999], [4.765, 0.738, 13.036], [9.894, 9.902, 11.668], [2.358, 1.616, 11.03], [0.189, 3.283, 12.182], [1.755, 5.342, 11.587], [5.452, 5.758, 7.121], [6.812, 4.481, 12.378], [3.242, 7.932, 6.33], [4.287, 6.706, 6.514], [6.974, 6.429, 16.089], [4.372, 2.923, 6.523], [5.309, 5.519, 8.728], [1.66, 3.966, 12.401], [6.289, 3.101, 13.085], [9.451, 2.877, 19.024], [3.09, 4.196, 15.529], [2.201, 3.538, 22.807], [3.951, 4.952, 23.293], [3.953, 4.293, 19.225], [7.606, 4.234, 19.405], [3.951, 10.199, 23.307], [5.706, 6.064, 23.013], [0.639, 4.12, 19.672], [9.2, 3.534, 22.811], [0.451, 4.95, 23.293], [9.141, 6.896, 20.592], [7.489, 2.63, 20.646], [2.201, 0.812, 23.011], [5.715, 6.544, 20.851], [3.95, 8.825, 24.778], [9.223, 1.549, 20.879], [7.447, 3.577, 24.766], [2.088, 1.24, 20.685], [7.387, 3.184, 17.598], [9.202, 2.283, 24.395], [2.2, 8.786, 22.823], [3.948, 3.58, 24.764], [0.452, 10.198, 23.307], [5.543, 10.223, 19.604], [4.023, 5.267, 21.187], [7.557, 0.096, 21.146], [7.456, 9.491, 19.182], [4.271, 7.686, 20.177], [7.453, 4.95, 23.297], [0.451, 6.384, 24.824], [7.241, 7.84, 20.463], [3.952, 1.141, 24.824], [5.698, 3.54, 22.809], [5.699, 8.787, 22.824], [0.437, 5.343, 21.188], [7.545, 5.379, 21.198], [0.452, 1.14, 24.825], [0.454, 3.578, 24.764], [5.867, 5.321, 19.241], [2.202, 7.531, 24.402], [3.611, 0.616, 17.454], [7.457, 6.384, 24.827], [9.201, 0.807, 23.016], [5.703, 0.812, 23.013], [5.185, 2.624, 19.381], [1.241, 10.239, 16.181], [7.626, 10.488, 12.92], [0.29, 0.085, 21.169], [9.202, 6.062, 23.009], [9.199, 8.783, 22.822], [3.951, 6.385, 24.822], [5.775, 1.307, 20.776], [7.45, 10.197, 23.309], [5.702, 2.288, 24.394], [8.695, 1.684, 11.189], [0.405, 9.419, 19.41], [9.266, 5.411, 19.216], [9.143, 0.374, 19.131], [2.202, 2.288, 24.393], [3.932, 1.057, 21.402], [2.2, 6.064, 23.008], [1.116, 0.927, 18.629], [2.167, 5.49, 19.116], [8.378, 0.27, 14.709], [7.452, 1.139, 24.828], [9.203, 7.53, 24.402], [0.452, 8.825, 24.778], [5.703, 7.533, 24.404], [4.181, 3.911, 17.317], [7.447, 8.824, 24.78], [4.58, 5.433, 14.947], [3.996, 9.06, 18.521], [1.754, 5.256, 16.63], [0.444, 2.578, 21.017], [5.768, 7.906, 14.72], [6.768, 5.662, 13.501], [2.43, 9.834, 20.002], [4.378, 8.958, 12.914], [2.449, 2.989, 19.641], [1.962, 4.195, 13.956], [6.317, 8.622, 17.544], [1.957, 1.021, 17.114], [7.14, 0.704, 17.852], [1.909, 2.511, 16.414], [2.268, 6.983, 20.827], [8.307, 4.224, 11.879], [10.056, 0.84, 13.836], [9.176, 8.312, 19.013], [5.378, 2.062, 17.136], [2.117, 6.834, 17.198], [8.506, 1.786, 17.806], [5.474, 1.86, 13.958], [0.332, 7.942, 20.831], [3.346, 9.467, 14.811], [3.739, 7.11, 17.24]]}, "run_times": ["melt and quench of 2 cells with the learned potential PET-MAD, 64 runs (168 atoms): 2,280 to 5,525 s each on 4 vCPUs (AMD EPYC, Intel Xeon).", "r²SCAN relaxation, 128 runs (168 atoms): 89 to 735 s each on 16 vCPUs (AMD EPYC, Intel Xeon).", "HSE06 single point, 4 runs (168 atoms): 454 to 712 s each on 16 vCPUs (AMD EPYC)."]}